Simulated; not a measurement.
{"formula": "SrMg(CO3)2", "space_group": "R-3", "property": "quasiparticle band gap", "method": {"name": "G₀W₀ from r²SCAN, without phonons or spin–orbit coupling, but for the values that name the coupling", "program": "dft", "known_error": "In our tests on 11 crystals to which it gave over 7 eV, G₀W₀ from r²SCAN missed the measured band gap by 0.45 eV on average and by up to 0.9, and was too wide in all five oxides and too narrow in three of four fluorides."}, "notes": ["For the gap with spin–orbit coupling, each band edge is moved as the coupling moves it in r²SCAN.", "Excitons absorb light below this gap: by some tens of meV in a covalent semiconductor, by up to several tenths of an eV in an oxide, and by 1 to 4 eV where molecular ions or separate groups, such as NO₂⁻ or VO₄³⁻, hold them.", "The DFT code gives the quasiparticle levels, and our own scripts extrapolate them in plane waves and k-points and interpolate them onto a denser mesh of k-points.", "Coordinates of k are in the reciprocal axes of the conventional cell."], "structure": {"cell": {"a": 4.912, "c": 16.458}, "sites": [["Sr", "3a", 0, 0, 0], ["Mg", "3b", 0, 0, 0.5], ["C", "6c", 0, 0, 0.2397], ["O", "18f", 0.0469, 0.4406, 0.908]], "relaxed_in": "r²SCAN", "starting_structure": "a calculated one, made by putting other elements into a structure from the Materials Project or the Crystallography Open Database and relaxing it with the learned potential PET-OMat"}, "values": {"band_gap_eV": 9.02, "gap_type": "indirect", "valence_top_at": "zone-boundary point k = (0, 0.5, 1)", "conduction_bottom_at": "zone-boundary point k = (0, 0, 1.5)", "least_direct_gap_eV": 9.24, "least_direct_gap_at": "zone-boundary point k = (0, 0, 1.5)", "numerical_error_eV": 0.11, "quasiparticle_weight_at_valence_top": 0.81, "quasiparticle_weight_at_conduction_bottom": 0.84, "gap_between_the_same_states_in_r²SCAN_eV": 5.73, "gap_between_the_same_states_with_bare_exchange_eV": 16.8, "band_gap_with_spin_orbit_eV": 9.02, "least_direct_gap_with_spin_orbit_eV": 9.24}, "ground_state": {"method": "r²SCAN", "program": "dft", "energy_above_hull_meV_per_atom": 10, "band_gap_eV": 5.73, "magnetic_order": "none"}, "notes_on_the_results": {"notes": ["On 64 k-points, with the screening and the empty bands cut off at 100 eV, G₀W₀'s gap is an unconverged 8.62 eV. Extrapolating the mesh, from 32 and 64 points, changes that by 0.00 eV. Extrapolating the basis, by runs with harder PAW files and cutoffs of up to 260 eV on a coarser mesh, and by a remainder that is fitted to higher cutoffs in small cells, changes it by +0.40 eV. The numerical error is about ±0.11 eV, mostly from the basis.", "Leaving out phonons usually makes so wide a gap wider than the real one, but G₀W₀ itself can fall short here, and the two errors then partly cancel: against measured gaps with the phonons' narrowing removed, G₀W₀ from r²SCAN was 0.3 eV too narrow in MgO and 0.9 in LiF.", "Spin–orbit coupling changes r²SCAN's gap by under 0.02 eV."]}, "run_times": {"this_property": ["G₀W₀@r²SCAN quasiparticle energies with their ground state, 6 runs (10 atoms): from 3 s (4 k-points, 292 bands, 100 eV screening cutoff) to 11 s (4 k-points, 1,123 bands, 260 eV screening cutoff) on 4 vCPUs (AMD EPYC), summing to 40 s.", "r²SCAN single point with band energies (10 atoms, 81 k-points, bands at 10 k-points): 3 s on 4 vCPUs (AMD EPYC).", "r²SCAN+SOC single point with band energies (10 atoms, 81 k-points, with a search for the band edges over many further k-points): 8 s on 16 vCPUs (Intel Xeon).", "Together these used 5.0 vCPU-minutes."]}}